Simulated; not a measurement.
{"formula": "La4AlTe3", "space_group": "P2/c", "property": "electric field gradients and quadrupole couplings", "method": {"name": "r²SCAN+rVV10", "program": "dft", "known_error": "In our tests on 74 crystals, 83 quadrupole couplings of various elements lay typically 10% from the measured ones, and within 25% four times in five, though small ones can be far off."}, "notes": ["The gradients are for atoms at rest. Vzz is the tensor's principal value of largest size. A coupling is the size of eQVzz/h, for the isotope's tabulated quadrupole moment Q (Stone, IAEA, INDC(NDS)-0833, 2021). A site's number counts its element's sites in the structure's order.", "Spin–orbit coupling is left out, which can move the gradients at and beside Te. In our tests it moved some heavy elements' by next to nothing, and Bi's in Bi₂Se₃ by over half."], "caution": "Some of these results are doubtful; see the notes after them.", "values": {"sites": {"La1": {"Vzz_1e21_V_per_m2": 3.26, "asymmetry": 0.26, "isotope": "139La", "quadrupole_coupling_size_MHz": 16.3, "highest_NQR_line_MHz": 3.46}, "La2": {"Vzz_1e21_V_per_m2": -2.99, "asymmetry": 0.2, "isotope": "139La", "quadrupole_coupling_size_MHz": 14.9, "highest_NQR_line_MHz": 3.18}, "Al": {"Vzz_1e21_V_per_m2": 0.38, "asymmetry": 0.83, "Vzz_axis": "along c", "isotope": "27Al", "quadrupole_coupling_size_MHz": 1.34, "highest_NQR_line_MHz": 0.365}, "Te1": {"Vzz_1e21_V_per_m2": 2.05, "asymmetry": 0.52}, "Te2": {"Vzz_1e21_V_per_m2": -5.58, "asymmetry": 0.01}, "Te3": {"Vzz_1e21_V_per_m2": 4.51, "asymmetry": 0.59}}}, "structure": {"cell": {"a": 7.964, "b": 9.159, "c": 7.873, "beta": 109.46}, "sites": [["La", "4g", 0.2406, 0.1205, 0.0008], ["La", "4g", 0.2412, 0.3645, 0.4908], ["Al", "2e", 0, 0.1249, 0.25], ["Te", "2e", 0, 0.6229, 0.25], ["Te", "2f", 0.5, 0.3792, 0.25], ["Te", "2f", 0.5, 0.8741, 0.25]], "relaxed_in": "r²SCAN+rVV10", "starting_structure": "a calculated one from the Alexandria database"}, "ground_state": {"method": "r²SCAN+rVV10", "program": "dft", "energy_above_hull_meV_per_atom": 37, "magnetic_order": "none"}, "notes_on_the_results": {"notes": ["At Al, a coarser mesh of k-points changes the gradient by 10%.", "By Löwdin's projections, Al's p orbital along the axis of Vzz holds 0.82 electrons, and the two across it 0.86 each on average. These counts move charge from anions to cations, so they compare only between sites with like neighbours, and to about 0.03 electron. In our tests an imbalance of under 0.2 electron followed the gradient poorly.", "At La1, La2, Te1, Te2 and Te3, a coarser mesh of k-points may change the gradient by up to a quarter, or by 0.04 × 10²¹ V/m² where it is small.", "Where the asymmetry is near 1, Vzz's sign and axis say little."]}, "run_times": {"this_property": ["r²SCAN+rVV10 single point with electric field gradients, 2 runs (16 atoms): 36 s (180 k-points) and 52 s (384 k-points) on 16 vCPUs (Intel Xeon).", "r²SCAN+rVV10 single point (16 atoms, 180 k-points): 29 s on 16 vCPUs (AMD EPYC).", "Together these used 31 vCPU-minutes."]}}